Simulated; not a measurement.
{"formula": "Ca2TiTaO6", "space_group": "P2_1/m", "property": "band gap and magnetic moments under pressure", "method": {"name": "r²SCAN+U (U = 1.4 eV on Ti), from cells of slightly less and more volume with the shape and atoms relaxed, at 0 K", "program": "dft", "known_error": "In our tests of r²SCAN on nine mostly stiff crystals without moments, the gap's dE/d ln V was on average 1.0 eV from the measured one and its dE/dP 7 meV per GPa, though a soft crystal's error per GPa can be many times that, and those tests say nothing of a magnet's slopes."}, "notes": ["The slopes leave out spin–orbit coupling, which can change them.", "The remaining notes are on the crystal's structure and ground state.", "r²SCAN+U can choose the wrong magnetic order, or give one to a crystal that really has none.", "A U can give moments to a compound with one d electron that really has none, as it does the metal SrVO₃, and VO₂, whose ions really pair."], "values": {"gap_slope_with_pressure_meV_per_GPa": -21.0, "gap_slope_with_log_volume_eV": 3.56, "least_direct_gap_slope_with_log_volume_eV": 3.4, "log_moment_slope_with_log_volume": 0.29, "hydrostatic_bulk_modulus_GPa": 169}, "structure": {"cell": {"a": 5.478, "b": 7.697, "c": 5.656, "beta": 90.24}, "sites": [["Ca", "2e", 0.0143, 0.25, 0.4382], ["Ca", "2e", 0.4858, 0.25, 0.9547], ["Ti", "2a", 0, 0, 0], ["Ta", "2d", 0.5, 0, 0.5], ["O", "2e", 0.5974, 0.25, 0.5297], ["O", "2e", 0.9083, 0.25, 0.0253], ["O", "4f", 0.2117, 0.0489, 0.6964], ["O", "4f", 0.3058, 0.0507, 0.2136]], "relaxed_in": "r²SCAN+U (U = 1.4 eV on Ti)", "starting_structure": "a calculated one from the Materials Project"}, "ground_state": {"method": "r²SCAN+U", "program": "dft", "energy_above_hull_meV_per_atom": 0, "band_gap_eV": 0.89, "band_gap_with_spin_orbit_eV": 0.87, "magnetic_order": "antiferromagnetic"}, "notes_on_the_results": {"notes": ["With 2% less and more volume (steps of 0.02 in ln V), and the shape and atoms relaxed, in the same magnetic order, the pressure changes by +3.53 and −3.24 GPa, which is a bulk modulus of 169 GPa. Each 1% of volume changes a by 0.38%, b by 0.30% and c by 0.33%, and the angles too.", "The r²SCAN+U gap changes by −71 meV when squeezed and by +72 meV when stretched, so dE/d ln V is 3.56 eV and dE/dP is −21.0 meV per GPa.", "The least direct gap changes by −68 meV when squeezed and by +68 meV when stretched, so its dE/d ln V is 3.40 eV and its dE/dP is −20.1 meV per GPa.", "The integral of the spin density's size, which is 0.11 μB per atom, changes by −0.59% when squeezed and by +0.57% when stretched, so d ln m/d ln V is 0.29."]}, "run_times": {"this_property": ["r²SCAN+U relaxation in a fixed cell, 7 runs (40 atoms, 90 k-points, spin-polarised): from 84 s (2 steps) to 2.8 min (4 steps) on 16 vCPUs (AMD EPYC), summing to 16 min.", "r²SCAN+U single point with band energies, 3 runs (40 atoms, 90 k-points, spin-polarised): from 68 s (bands at 45 k-points) to 2.7 min (bands at 46 k-points) on 16 vCPUs (AMD EPYC), summing to 5.1 min.", "Together these used 5.7 vCPU-hours."]}}